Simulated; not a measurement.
{"formula": "Ca4Nb2O9", "space_group": "P2_1/c", "property": "point defect", "of": {"defect": "Ti on Nb's site", "site": ["Nb", "4e", 0.3301, 0.5082, 0.1621]}, "method": {"name": "HSE06 supercell at one k-point, with the atoms held where r²SCAN left them after a search in PBEsol, and corrected for its size", "program": "VASP 6.6.1, with our DFT code for the band gap and the permittivities, and pydefect 0.10.1 for the correction", "known_error": "Only two deep acceptors' levels were checked, which were 0.06 and 0.13 eV deeper than measured."}, "notes": ["Where Ti has a partly filled d or f shell, its levels are less sure, since its structures and spins are r²SCAN's, and a hybrid too can misplace such a shell.", "This Ti has no valence electron left to give once the defect's charge is −1, so at +1 the further holes are on the host's atoms, some of which may have formed a new bond. Only the nearest neighbours are listed, so longer bonds may be left out.", "The remaining notes are on the crystal's structure and ground state.", "In a wide-gap oxide of Ti, V, Nb, Ta, Mo or W, the gap in r²SCAN is typically 0 to 15% below the measured edge of absorption, by our tests."], "caution": "Some of these results are doubtful; see the notes after them.", "values": {"host_band_gap_eV": 4.95, "stable_charges": [2, 1, -1], "transition_levels": [{"charges": "+2/+1", "above_valence_band_eV": 0.9, "below_conduction_band_eV": 4.05}, {"charges": "+1/-1", "above_valence_band_eV": 1.43, "below_conduction_band_eV": 3.52}]}, "structure": {"cell": {"a": 9.82, "b": 5.522, "c": 17.049, "beta": 123.98}, "sites": [["Ca", "2a", 0, 0, 0], ["Ca", "2d", 0.5, 0, 0.5], ["Ca", "4e", 0.0449, 0.0204, 0.3917], ["Ca", "4e", 0.2865, 0.5022, 0.7705], ["Ca", "4e", 0.3776, 0.0165, 0.0738], ["Nb", "4e", 0.1768, 0.5103, 0.3371], ["Nb", "4e", 0.3301, 0.5082, 0.1621], ["O", "4e", 0.0474, 0.7005, 0.7502], ["O", "4e", 0.1244, 0.616, 0.4246], ["O", "4e", 0.1714, 0.1699, 0.5515], ["O", "4e", 0.1995, 0.7019, 0.6291], ["O", "4e", 0.2232, 0.0926, 0.7342], ["O", "4e", 0.2636, 0.2096, 0.4026], ["O", "4e", 0.3798, 0.6778, 0.3989], ["O", "4e", 0.4435, 0.6183, 0.1066], ["O", "4e", 0.479, 0.2133, 0.2175]], "relaxed_in": "r²SCAN", "starting_structure": "a calculated one from the Materials Project"}, "ground_state": {"method": "r²SCAN", "program": "our DFT code", "energy_above_hull_meV_per_atom": 0, "magnetic_order": "none"}, "notes_on_the_results": {"notes": ["Charges from +3 to −1 were calculated, in a supercell of 120 atoms whose images lie 11.0 Å apart. There, at one mean-value k-point, away from Γ, VASP relaxed 14 defect structures with PBEsol, and then, with r²SCAN, the best at each charge that the defect held. A relaxation stops, often at its first step in the second functional, once it is predicted to gain under 4 meV more in the first or 8 meV in the second, and that gain is counted. One that runs out of steps may have up to 50 meV left. The size correction (after Kumagai and Oba) uses a static permittivity of 21 to 51 by axis. Of two sites it is on the one that is lowest at a charge of −1, by 0.04 eV in PBEsol. Its other charges were started only there, and on another site its levels may differ.", "VASP then ran HSE06 on four of the defect's structures and on the perfect cell, with the atoms held. Those are the states that were stable in r²SCAN or might become so, and the hybrid hasn't tested any other charge. The valence-band top is the perfect cell's highest level, moved by r²SCAN's step from its k-point to the true top, and the gap of 4.9 eV is HSE06's by our DFT code.", "As the Fermi level rises through the gap, the defect's charge goes from +2 to +1, then −1. (+2/+1) lies 0.90 eV above the valence-band top and 4.05 eV below the conduction-band bottom. (+1/−1) lies 1.43 eV above the valence-band top and 3.52 eV below the conduction-band bottom. It takes more than one electron at once (negative U), and there the charge 0 lies 0.34 eV higher.", "Counting from the valence-band top, the study from r²SCAN's energies, in the same gap, has (+2/+1) at 0.94 eV; (+1/−1) at 1.29 eV.", "At a charge of −1, it has 6 O at 1.86 to 2.23 Å, where Nb had 6 O at 1.92 to 2.17 Å. At a charge of +1, it has 6 O at 1.86 to 2.07 Å, where Nb had 6 O at 1.92 to 2.17 Å, and lies 0.4 Å off the site, and 2 O atoms have moved 0.7 Å off their sites. At a charge of +2, with one unpaired electron and 88% of the atoms' spin on two O, it has 6 O at 1.81 to 2.18 Å, where Nb had 6 O at 1.92 to 2.17 Å, and lies 0.4 Å off the site, and one O atom has moved 0.9 Å off its site.", "In the study in r²SCAN, the last hole at a charge of +2 is bound hardly more deeply, if at all, than one that traps itself in the perfect crystal, which gains 1.05 eV with its self-interaction avoided. So it may belong or pass to the host, and that charge may not be stable. In such a compound of Nb, HSE06's gap may be too wide as well as too narrow, and the levels' depths err with it."]}, "run_times": {"this_property": ["Our DFT code, r²SCAN single point (60 atoms, 16 k-points): 16 s on 16 vCPUs (AMD EPYC).", "Our DFT code, HSE06 single point with band energies (60 atoms, 8 k-points, bands at 4 k-points): 5.8 min on 32 vCPUs (AMD EPYC).", "Our DFT code, r²SCAN single point with band energies (60 atoms, 30 k-points, bands at 4 k-points): 19 s on 16 vCPUs (AMD EPYC).", "Our DFT code, r²SCAN DFPT Γ-point phonons, permittivity and Born charges with their ground state (60 atoms, 16 k-points, further k-points of its own for the field's response): 6.7 min on 16 vCPUs (AMD EPYC).", "pydefect, finite-size charge corrections, 18 runs: 2 to 5 s each on 4 vCPUs (AMD EPYC), summing to 60 s.", "Its runs, timed or not, include those on the perfect crystal, and the semilocal search for the defect's structures."]}}